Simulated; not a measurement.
{"formula": "ThSiO4", "space_group": "I4_1/amd", "property": "band gap", "method": {"name": "HSE06, without phonons or spin–orbit coupling, but for the values that name the coupling", "program": "dft"}, "notes": ["The change that spin–orbit coupling makes to the gap is from HSE06 made self-consistent with it.", "Coordinates of k are in the reciprocal axes of the conventional cell."], "structure": {"origin_choice": 2, "cell": {"a": 7.151, "c": 6.328}, "sites": [["Th", "4a", 0, 0.75, 0.125], ["Si", "4b", 0, 0.25, 0.375], ["O", "16h", 0, 0.0738, 0.2098]], "relaxed_in": "r²SCAN", "starting_structure": "a measured one from the Crystallography Open Database"}, "values": {"band_gap_eV": 6.92, "gap_type": "indirect", "valence_top_at": "zone-boundary point k = (0.5, 0, 0.5)", "conduction_bottom_at": "Γ", "least_direct_gap_eV": 7.01, "least_direct_gap_at": "Γ", "band_gap_with_spin_orbit_eV": 6.92, "least_direct_gap_with_spin_orbit_eV": 7.02}, "ground_state": {"method": "r²SCAN", "program": "dft", "energy_above_hull_meV_per_atom": 0, "band_gap_eV": 5.62, "band_gap_with_spin_orbit_eV": 5.64, "magnetic_order": "none"}, "notes_on_the_results": {"on_the_method": {"known_error": "In our tests on 19 crystals other than halides to which it gave over 6 eV, HSE06 missed the measured gap, mostly an edge of absorption, by 0.65 eV on average, and was usually too narrow."}}, "run_times": {"this_property": ["HSE06 single point with band energies, 2 runs (12 atoms, bands at 2 k-points): 10 s (3×3×3 k-mesh) and 19 s (32 k-points) on 16 vCPUs (Intel Xeon).", "HSE06+SOC single point with band energies (12 atoms, 3×3×3 k-mesh, bands at 2 k-points): 1.7 min on 16 vCPUs (Intel Xeon).", "Together these used 35 vCPU-minutes."]}}